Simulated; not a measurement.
{"formula": "ScCrPt6", "space_group": "P4/mmm", "property": "altermagnetism and spin splitting", "method": {"name": "r²SCAN", "program": "dft", "known_error": "Its classing of a given order agreed with a second analysis for all 137 antiferromagnets in our tests, so it is as sure as the calculated order and structure."}, "notes": ["The values leave out spin–orbit coupling.", "The remaining notes are on the crystal's structure and ground state.", "r²SCAN puts the magnetic metals Cr, Fe and Co too low in energy beside many of their compounds, so one that has been made can seem unstable, most of all where that element is among its competing phases.", "r²SCAN can give a metal moments that are too large, or that the real one lacks, and can choose the wrong order."], "values": {"is_altermagnet": false, "largest_spin_moment_within_a_sphere_μB": 3.26}, "structure": {"cell": {"a": 3.932, "c": 7.928}, "sites": [["Sc", "1a", 0, 0, 0], ["Cr", "1b", 0, 0, 0.5], ["Pt", "1c", 0.5, 0.5, 0], ["Pt", "1d", 0.5, 0.5, 0.5], ["Pt", "4i", 0, 0.5, 0.2542]], "relaxed_in": "r²SCAN", "starting_structure": "a calculated one from the Alexandria database"}, "ground_state": {"method": "r²SCAN", "program": "dft", "energy_above_hull_meV_per_atom": 17, "magnetic_order": "antiferromagnetic"}, "notes_on_the_results": {"notes": ["In the calculated order, spins are parallel out to 7.86 Å, and opposed in all of the Cr–Cr pairs at 7.93 Å and in none at 8.79 Å. The real crystal's pattern can be another.", "It isn't an altermagnet, since a translation takes one spin's atoms to the other's, which makes the two spins' bands the same at every k-point. None of the orders that were searched is one."]}}